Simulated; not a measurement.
{"formula": "Sr2Rh4Bi3Sb", "space_group": "P-4m2", "property": "Bader charges", "method": {"name": "r²SCAN, with Bader's analysis of the density", "program": "our DFT code", "known_error": "In our tests on over 100 crystals, our DFT code's and VASP's mean charges of an element differed by 0.01 e in the median, and by about 0.3 e at most, in perchlorates, where our DFT code's match a calculation with all the electrons."}, "notes": ["Sites are numbered by element in the order of the structure's list, and are given only where an element's atoms differ by 0.05 e or more.", "A Bader charge is not an oxidation state: in a salt it's usually smaller, and in an alloy it also counts how the atoms share the space.", "Our own script averages the atoms' charges, and gives any maximum of the density on a bond between two like atoms of a non-metal or metalloid to those atoms.", "Electrons between the atoms, as in an electride, count as an atom's unless the density has a maximum there.", "The values leave out spin–orbit coupling.", "The remaining notes are on the crystal's structure and ground state.", "The magnetic orders were compared without spin–orbit coupling, which is strong on Rh, and can change which is lowest."], "caution": "The crystal's structure or ground state is in some doubt; see the notes after the results.", "structure": {"cell": {"a": 4.692, "c": 10.743}, "sites": [["Sr", "2g", 0, 0.5, 0.2491], ["Rh", "1a", 0, 0, 0], ["Rh", "1b", 0.5, 0.5, 0], ["Rh", "2g", 0, 0.5, 0.6197], ["Bi", "1c", 0.5, 0.5, 0.5], ["Bi", "2g", 0, 0.5, 0.8711], ["Sb", "1d", 0, 0, 0.5]], "relaxed_in": "r²SCAN", "starting_structure": "a calculated one from the Alexandria database"}, "values": {"mean_charges_e": {"Sr": 1.43, "Rh": -0.74, "Bi": 0.03, "Sb": -0.01}, "charges_of_unlike_sites_e": {"Rh1": -0.61, "Rh2": -0.61, "Rh3": -0.86, "Bi1": 0.14, "Bi2": -0.02}, "mean_basin_volumes_Å3": {"Sr": 19.6, "Rh": 23.2, "Bi": 26.5, "Sb": 25.0}}, "ground_state": {"method": "r²SCAN", "program": "our DFT code", "energy_above_hull_meV_per_atom": 34, "magnetic_order": "antiferromagnetic", "kind_of_order_is_decided_in_this_method": false}, "notes_on_the_results": {"notes": ["The remaining notes are on the crystal's structure and ground state.", "The magnetic order is undecided, since the lowest states are too close to rank with confidence. DFT often gives a metal weak moments that the real one lacks, so this one's may not be real."]}, "run_times": {"this_property": ["Our DFT code, r²SCAN single point with Bader charges (20 atoms, 256 k-points, spin-polarised): 2.4 min on 16 vCPUs (AMD EPYC)."]}}